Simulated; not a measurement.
{"formula": "Sr2Cu2CoO2S2", "space_group": "I4/mmm", "property": "surface energy and band edges", "of": {"face": "(1 0 1)", "terminations": ["half a plane of Sr, with O at 0.36 Å beneath it as cut", "half a plane of Sr, with Cu at 0.61 Å beneath it as cut"]}, "method": {"name": "r²SCAN on a slab", "program": "dft", "known_error": "Magnets with a gap are untested, and on ten faces of other crystals ionisation energies were on average 0.8 eV too low in r²SCAN and 0.4 eV off in HSE06, and up to 1.7 and 1.1 too low."}, "notes": ["The slab was started in the crystal's magnetic order, and no other was tried at the face.", "The band edges are the crystal's own, and leave out the face's states in the gap, which either side may hold.", "The moments are sizes, for each element's outermost atoms, however deep those lie. Each is within a sphere whose radius is about 0.4 of its atom's shortest bond, so a change in that bond at the face changes the value by that alone.", "The cut leaves half of one plane on each side, and a face that ends in a whole plane can have very different values.", "The slab's two sides differ, so its energy and stress are their means, and any pair of numbers is in the order of the terminations.", "The slab's atoms weren't shaken in DFT, so any distortion that orders the orbitals at the face may have been missed. In our tests with a U on six faces whose ions have a choice of orbitals, shaking lowered two surface energies, by 12 and 23%.", "The slab is bare and stoichiometric. A learned potential (PET-OMat) chose its cut and starting positions, from which r²SCAN relaxed it, with its middle held. A reconstruction may have been missed.", "The remaining notes are on the crystal's structure and ground state.", "r²SCAN can choose the wrong magnetic order, or give one to a crystal that really has none.", "r²SCAN puts the magnetic metals Cr, Fe and Co too low in energy beside many of their compounds, so this crystal's energy above the hull may be too high."], "caution": "Some of these results are doubtful; see the notes after them.", "structure": {"cell": {"a": 3.94, "c": 18.192}, "sites": [["Sr", "4e", 0, 0, 0.4076], ["Cu", "4d", 0, 0.5, 0.25], ["Co", "2a", 0, 0, 0], ["O", "4c", 0, 0.5, 0], ["S", "4e", 0, 0, 0.174]], "relaxed_in": "r²SCAN", "starting_structure": "a measured one from the Crystallography Open Database", "slab": {"atoms": 90, "thickness_A": 19.3, "surface_cell": {"a": 7.88, "b": 9.52, "gamma": 102.2}}}, "values": {"mean_surface_energy_J_per_m2": 0.91, "ionisation_energy_eV": [2.5, 3.59], "electron_affinity_eV": [1.15, 2.24], "empty_surface_states_below_conduction_bottom_eV": 0.17, "mean_tensile_surface_stress_averaged_over_directions_N_per_m": 0.5, "outer_atoms_move_out_from_slab_middle_A": [{"Sr": -0.19}, {"Sr": -0.31}], "moment_within_spheres_of_topmost_atoms_μB": [{"Co": 2.37}, {"Co": 2.23}], "their_moment_within_spheres_in_the_crystal_μB": [{"Co": 2.36}, {"Co": 2.36}]}, "ground_state": {"method": "r²SCAN", "program": "dft", "energy_above_hull_meV_per_atom": 65, "magnetic_order": "antiferromagnetic"}, "notes_on_the_results": {"notes": ["The lowest of the face's empty states lies only 1.32 eV under the lower of the two vacuum levels. If it's on that side, it may reach well outside the face.", "A calculation of the band edges in HSE06 failed.", "The cut breaks 10.9 Sr–S (3.14 to 3.18 Å), 8.2 Sr–O (2.59 Å), 5.5 Cu–S (2.41 Å) and 2.7 Co–O (1.97 Å) bonds per nm², besides 5.5 Cu–Cu (2.76 to 2.81 Å) contacts, for the two new faces together.", "Another cut of this face gives 0.88 J/m², as the mean of its two sides.", "The remaining notes are on the crystal's structure and ground state.", "In its magnetic order, a distortion strains the crystal by up to 0.9%, which is averaged out in the structure that is given.", "Without a U, the gap in r²SCAN of a compound with moments on an open d shell can be several times too narrow."]}, "run_times": {"this_property": ["The learned potential PET-OMat, first guess at the structure, which DFT may not use (18 atoms): 11 s on 4 vCPUs (AMD EPYC).", "The learned potential PET-OMat, screening and relaxations of candidate slabs, 5 runs: from 66 s (at most 96 atoms, 1 face) to 4.1 min (at most 96 atoms, 10 faces) on 16 vCPUs (AMD EPYC), summing to 11 min.", "r²SCAN single point, 19 runs (spin-polarised): from 30 s (36 atoms, 9 k-points, cell with vacuum) to 26 min (108 atoms, 6 k-points, cell with vacuum) on 16 vCPUs (AMD EPYC), summing to 2.2 h.", "r²SCAN single point, 3 runs (18 atoms, spin-polarised): from 42 s (48 k-points) to 80 s (63 k-points) on 4 vCPUs (AMD EPYC), summing to 3.0 min.", "r²SCAN relaxation in a fixed cell, 10 runs (spin-polarised, cell with vacuum): from 38 s (36 atoms, 9 k-points, 4 steps) to 20 min (72 atoms, 6 k-points, 11 steps) on 16 vCPUs (AMD EPYC), summing to 84 min.", "r²SCAN single point with band energies, 5 runs (spin-polarised, cell with vacuum): from 3.4 min (54 atoms, 16 k-points, bands at 28 k-points) to 31 min (108 atoms, 12 k-points, bands at 17 k-points) on 16 vCPUs (AMD EPYC), summing to 75 min.", "r²SCAN single point with band energies (18 atoms, 24 k-points, bands at 1 k-point, spin-polarised): 21 s on 4 vCPUs (AMD EPYC).", "HSE06 single point with band energies (18 atoms, 24 k-points, bands at 2 k-points, spin-polarised): 56 s on 16 vCPUs (AMD EPYC).", "HSE06 single point, with its SCF unconverged, 4 runs (spin-polarised, cell with vacuum): from 8.7 min (54 atoms, 4 k-points) to 31 min (72 atoms, 6 k-points) on 32 vCPUs (AMD EPYC), summing to 78 min.", "HSE06 single point, with its SCF unconverged, 4 runs (spin-polarised, cell with vacuum): from 5.9 min (36 atoms, 9 k-points) to 28 min (54 atoms, 4 k-points) on 16 vCPUs (AMD EPYC), summing to 60 min.", "HSE06 single point (72 atoms, 4 k-points, spin-polarised, cell with vacuum): 14 min on 16 vCPUs (AMD EPYC).", "Together these used 142 vCPU-hours.", "These runs were for 5 cuts of its faces together."]}}